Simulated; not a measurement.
{"formula": "Al2PuAmO6", "space_group": "Cm", "property": "relaxed structure and formation energy", "method": {"name": "r²SCAN", "program": "dft", "known_error": "On compounds of Pa to Cm in our tests, with or without rVV10, it missed over 50 measured formation enthalpies by 0.07 to 0.08 eV per atom and 147 volumes by 2.2% on average."}, "notes": ["DFT took every step of the relaxation. No distortion of lower symmetry was looked for, except any that an order of spins or orbitals brings, so the crystal may be unstable against one.", "The values with spin–orbit coupling rest on a further run, with no atom moved and the spins started along c. All the others leave it out. With Pa to Cm we haven't tested the coupling's effect on the formation energy against measurement, and it can differ much between functionals and between programs.", "The hull is built from a list of measured and predicted phases of these elements, in the same method. Most of those were relaxed by a learned potential and then loosely by DFT, which in a few left the potential's cell as it was.", "In our tests the cohesive energies of Th to Cm missed by up to 1 eV per atom.", "The density takes Pu's mass number as 244.", "The density takes Am's mass number as 243.", "The states at the Fermi level are averaged over about 0.1 eV.", "A label such as O1 counts that element's sites, in the structure's order.", "Our list of phases has no other structure of this formula, so none was compared.", "Nearly all the compounds of Am from which the hull is built are copies of like elements' compounds, so a missing competing phase is likelier than usual.", "A partly filled 5f shell has several states in r²SCAN, and a calculation can end in one that is up to 0.1 eV per atom above the lowest, with another gap and another ranking of the magnetic orders. In our tests against measurement, r²SCAN bound trivalent americium too weakly, by about 0.8 eV for each Am atom, and tetravalent by 0.4. So it can make americium divalent where it really isn't.", "r²SCAN can give a metal moments that are too large, or that the real one lacks, and can choose the wrong order."], "caution": "Some of these results are doubtful; see the notes after them.", "structure": {"cell": {"a": 7.478, "b": 7.424, "c": 5.326, "beta": 134.45}, "sites": [["Al", "4b", 0, 0.2499, 0], ["Pu", "2a", 0.0005, 0, 0.4992], ["Am", "2a", 0.4991, 0, 0.4993], ["O", "2a", 0.5487, 0, 0.0164], ["O", "2a", 0.9563, 0, 0.9931], ["O", "4b", 0.248, 0.2096, 0.996], ["O", "4b", 0.2495, 0.2434, 0.4999]], "relaxed_in": "r²SCAN", "before_relaxation": {"source": "a guess, made by putting other elements into another crystal's structure, with its cell estimated from like compounds, by learned potentials and a fit to DFT's volumes", "space_group": "Cm", "cell": {"a": 7.471, "b": 7.462, "c": 5.283, "beta": 134.63}, "sites": [["Al", "4b", 0, 0.2499, 0], ["Pu", "2a", 0.0042, 0, 0.504], ["Am", "2a", 0.4948, 0, 0.4964], ["O", "2a", 0.5602, 0, 0.0476], ["O", "2a", 0.941, 0, 0.9522], ["O", "4b", 0.2501, 0.2126, 0.9997], ["O", "4b", 0.25, 0.2238, 0.5001]]}}, "values": {"formation_energy_eV_per_atom": -3.365, "energy_above_hull_meV_per_atom": 6, "cohesive_energy_eV_per_atom": 6.34, "band_gap_eV": 0.0, "states_at_fermi_level_per_eV_per_atom": 0.37, "unenhanced_sommerfeld_coefficient_mJ_per_K2_per_mol_of_atoms": 0.87, "density_g_per_cm3": 10.02, "volume_Å3_per_atom": 10.55, "magnetic_order": "ferromagnetic", "kind_of_order_is_decided_in_this_method": true, "net_moment_μB_per_formula_unit": 11.0, "formation_energy_with_spin_orbit_eV_per_atom": -3.363, "band_gap_with_spin_orbit_eV": 0.0, "states_at_fermi_level_with_spin_orbit_per_eV_per_atom": 0.44, "dimensions_of_bonding": 3, "is_polar": true, "nearest_neighbours_Å": {"Al–O": 1.88, "Pu–O": 2.42, "Am–O": 2.45}, "neighbours": {"Al": "6 O (2 at 1.88, 2 at 1.89 and 2 at 1.90 Å) [AlO₆ octahedron]", "Pu": "12 O at 2.42 to 2.93 Å [PuO₁₂ cuboctahedron]", "Am": "12 O at 2.45 to 2.90 Å [AmO₁₂ cuboctahedron]", "O1, O2 and O3": "2 Al at 1.88 to 1.89 Å (161 to 162° apart), 2 Pu (1 at 2.42 to 2.47 and 1 at 2.87 to 2.93 Å) and 2 Am (1 at 2.45 to 2.51 and 1 at 2.84 to 2.90 Å)", "O4": "2 Al at 1.90 Å (177° apart), 2 Pu at 2.59 and 2.68 Å and 2 Am at 2.60 and 2.67 Å"}, "shortest_distances_of_other_pairs_Å": {"Al–Pu": 3.24, "Al–Am": 3.25, "Al–Al": 3.71, "Pu–Am": 3.71}, "lowest_mixture_of_other_formulas": [{"formula": "AlAmO3", "space_group": "Pnma", "share_of_atoms": 0.5, "formation_energy_eV_per_atom": -3.312, "structure_is_by_analogy": true}, {"formula": "AlPuO3", "space_group": "Pnma", "share_of_atoms": 0.5, "formation_energy_eV_per_atom": -3.429, "structure_is_by_analogy": true}], "energy_above_that_mixture_meV_per_atom": 6}, "notes_on_the_results": {"notes": ["One compound that might be among its lowest competing phases, Pu₉AmO₂₀ (structure by analogy, space group P-1, with 30 atoms in its primitive cell), went uncalculated, so the energy above the hull may be too low.", "Through its 6 O, Al shares faces with 4 Pu and 4 Am, and corners with 6 Al (Al–O–Al 161 to 177°). Through its 12 O, Pu shares faces with 8 Al and 6 Am, and corners with 12 Pu. Through its 12 O, Am shares faces with 8 Al and 6 Pu, and corners with 12 Am.", "The formation energy is relative to fcc Al, distorted δ-Pu (not its usual form, antiferromagnetic in r²SCAN, unlike the real metal), distorted double hcp Am (antiferromagnetic in r²SCAN, unlike the real metal) and O₂ molecules.", "The relaxed crystal is itself among the listed phases, one built by analogy with a form of CeNdAl₂O₆.", "The moments on plutonium and americium are the spins alone, without the orbital moment, which opposes the spin and is usually as large or larger. The real moments on plutonium and americium, and their order, may be quite different, or they may vanish. With five 5f electrons plutonium's real moment is about 1 μB at most, and with six it is zero, so a larger spin here doesn't mean a larger real moment.", "Plutonium and americium have no stable isotopes, so this crystal is radioactive.", "r²SCAN puts the filled 5f levels of plutonium and americium too high and the empty ones too low, which can close a gap, and then makes its magnetic order unreliable. Such salts are usually insulators, so the real crystal may well have a gap."]}, "run_times": {"relaxation_and_ground_state": ["r²SCAN single point, 3 runs (10 atoms, spin-polarised): from 40 s (96 k-points) to 1.9 min (245 k-points, light settings) on 4 vCPUs (AMD EPYC), summing to 3.4 min.", "r²SCAN single point, 17 runs (spin-polarised): from 21 s (20 atoms, 147 k-points, light settings) to 4.0 min (20 atoms, 500 k-points) on 16 vCPUs, summing to 15 min.", "r²SCAN relaxation, 6 runs (spin-polarised): from 2.6 min (10 atoms, 900 k-points, 2 steps) to 32 min (40 atoms, 96 k-points, 29 steps) on 16 vCPUs, summing to 68 min.", "r²SCAN single point with band energies, 3 runs (10 atoms, 10×10×10 k-mesh, spin-polarised): from 63 s (bands at 20 k-points) to 1.9 min (bands at 581 k-points) on 16 vCPUs (AMD EPYC), summing to 4.4 min.", "r²SCAN single point with density of states (10 atoms, 6×6×6 k-mesh, 12×12×12 k-mesh for the density of states, spin-polarised): 30 s on 16 vCPUs (AMD EPYC).", "r²SCAN+SOC single point with density of states (10 atoms, 6×6×6 k-mesh, 12×12×12 k-mesh for the density of states): 3.7 min on 16 vCPUs (AMD EPYC).", "Together these used 24 vCPU-hours."]}}